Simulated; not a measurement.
{"formula": "Sc3IrC4", "space_group": "Immm", "property": "Bader charges", "method": {"name": "r²SCAN, with Bader's analysis of the density", "program": "our DFT code", "known_error": "In our tests on over 100 crystals, our DFT code's and VASP's mean charges of an element differed by 0.01 e in the median, and by about 0.3 e at most, in perchlorates, where our DFT code's match a calculation with all the electrons."}, "notes": ["A Bader charge is not an oxidation state: in a salt it's usually smaller, and in an alloy it also counts how the atoms share the space.", "Our own script averages the atoms' charges, and gives any maximum of the density on a bond between two like atoms of a non-metal or metalloid to those atoms.", "Electrons between the atoms, as in an electride, count as an atom's unless the density has a maximum there.", "The values leave out spin–orbit coupling.", "The remaining notes are on the crystal's structure and ground state.", "A measured crystal that otherwise matches it is reported with a distortion to a lower symmetry, which the calculated one lacks."], "structure": {"cell": {"a": 3.447, "b": 4.432, "c": 12.188}, "sites": [["Sc", "2a", 0, 0, 0], ["Sc", "4j", 0.5, 0, 0.3094], ["Ir", "2c", 0.5, 0.5, 0], ["C", "8l", 0, 0.3364, 0.3722]], "relaxed_in": "r²SCAN", "starting_structure": "a calculated one from the Materials Project"}, "values": {"mean_charges_e": {"Sc": 1.69, "Ir": -0.28, "C": -1.2}, "mean_basin_volumes_Å3": {"Sc": 9.5, "Ir": 17.3, "C": 11.8}}, "ground_state": {"method": "r²SCAN", "program": "our DFT code", "energy_above_hull_meV_per_atom": 0, "magnetic_order": "none"}, "run_times": {"this_property": ["Our DFT code, r²SCAN single point with Bader charges (8 atoms, 960 k-points): 11 s on 4 vCPUs (AMD EPYC)."]}}